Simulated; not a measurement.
{"formula": "CrMnCoGe", "space_group": "F-43m", "property": "orbital make-up of the electronic states", "method": {"name": "r²SCAN, with Löwdin's projections of the states", "program": "our DFT code", "known_error": "In our tests on 61 crystals, our DFT code and VASP agreed within 0.05 eV on a centre and 1 point on a share nine times in ten, but another choice of orbitals often changes a share by 10 to 60% of itself, and typically moves a centre by 0.1 eV, or by 0.3 for an early metal's d and 0.7 for a metal's p."}, "notes": ["Our DFT code projects the states on free atoms' orbitals, made orthogonal by Löwdin's method, and our own script averages over energy, so counts and shares are approximate.", "A shell's centre is the mean energy of the middle 80% of its filled states, over all its element's atoms, and its marks are the means around their 10% and 90% points. Its count includes its share of the bonds, so a formally empty shell has one too.", "Energies are from the Fermi level, and states are counted down to −12 eV, or −17 for Cr 3d, Ge 4s and Ge 4p. A shell may have gaps between its marks, so its centre is a mean and needn't be a level. Weight in a distant band can pull a mark far out, and the centre too.", "Densities of states are of both spins, and are converged to about 5%, except beside narrow peaks and in dips. Those at the Fermi level are averaged over about 0.1 eV, so beside a steep edge they take in its tail.", "The rest of the states lies in shells that aren't named, such as most elements' outer s, or in no orbital, as between the atoms. Most metals' empty p shells aren't projected on, so their neighbours' counts and shares take in part of that weight.", "The remaining notes are on the crystal's structure and ground state.", "r²SCAN can give a metal moments that are too large, or that the real one lacks, and can choose the wrong order."], "values": {"filled_shells": {"Cr 3d": {"electrons_per_atom": 5.2, "centre_eV": -2.65, "lower_mark_eV": -5.1, "upper_mark_eV": -1.0}, "Mn 3d": {"electrons_per_atom": 5.7, "centre_eV": -2.95, "lower_mark_eV": -4.8, "upper_mark_eV": -1.4}, "Co 3d": {"electrons_per_atom": 7.9, "centre_eV": -2.36, "lower_mark_eV": -4.3, "upper_mark_eV": -1.1}, "Ge 4s": {"electrons_per_atom": 1.4, "centre_eV": -10.06, "lower_mark_eV": -11.3, "upper_mark_eV": -4.7}, "Ge 4p": {"electrons_per_atom": 3.3, "centre_eV": -4.49, "lower_mark_eV": -6.6, "upper_mark_eV": -1.5}}, "states_at_the_fermi_level_per_eV_per_atom": 0.26, "mean_states_per_eV_per_atom_in_ranges_from_the_fermi_level": {"−1.5 to 0 eV": 0.68, "−0.3 to 0 eV": 0.25, "0 to 0.3 eV": 0.21, "0 to 1.5 eV": 0.7}, "shares_at_the_fermi_level_percent": {"Cr 3d": 46, "Co 3d": 29, "Ge 4p": 11, "Mn 3d": 6, "Ge 4s": 1, "the rest": 7}, "states_at_the_fermi_level_per_eV_per_atom_of_its_element": {"Cr 3d": 0.48, "Mn 3d": 0.061, "Co 3d": 0.3, "Ge 4s": 0.014, "Ge 4p": 0.11}}, "structure": {"cell": {"a": 5.872}, "sites": [["Cr", "4a", 0, 0, 0], ["Mn", "4c", 0.25, 0.25, 0.25], ["Co", "4b", 0.5, 0.5, 0.5], ["Ge", "4d", 0.75, 0.75, 0.75]], "relaxed_in": "r²SCAN", "starting_structure": "a calculated one from the Open Quantum Materials Database"}, "ground_state": {"method": "r²SCAN", "program": "our DFT code", "energy_above_hull_meV_per_atom": 0, "magnetic_order": "ferrimagnetic"}, "notes_on_the_results": {"notes": ["Within 1.5 eV of the Fermi level the density of states, per eV and atom and averaged over about 0.1 eV, is highest (2.10) at the lower end of that range. Within 1.5 eV of the Fermi level it is lowest (0.17) at +0.30 eV."]}, "run_times": {"this_property": ["Our DFT code, r²SCAN single point with density of states (4 atoms, 11×11×11 k-mesh, 19×19×19 k-mesh for the density of states, spin-polarised): 42 s on 4 vCPUs (AMD EPYC)."]}}